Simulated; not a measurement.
{"formula": "Ca3AlP3", "space_group": "Pnma", "property": "relaxed structure and formation energy", "method": {"name": "r²SCAN", "program": "dft", "known_error": "On compounds other than oxides and halides in our tests, it missed measured formation enthalpies by 0.06 eV per atom and volumes by 1.6% on average. Its competing phases and elements may have used any of our builds. Put on one zero, their energies agreed within 0.13 meV per atom in nine of ten, but about one magnetic run in fifty ended in another state."}, "notes": ["A learned potential took the relaxation's first steps, and DFT finished it. No distortion of lower symmetry was looked for, except any that an order of spins or orbitals brings, so the crystal may be unstable against one.", "The hull is built from a list of measured and predicted phases of these elements, in the same method. Most of those were relaxed by a learned potential and then loosely by DFT, which in a few left the potential's cell as it was.", "A label such as Ca1 counts that element's sites, in the structure's order.", "The formation energy is relative to fcc Ca, fcc Al and black P (measured enthalpies usually start from red P or else from white P, which lies higher).", "The gap in r²SCAN is typically 20 to 30% too narrow, by our tests."], "values": {"formation_energy_eV_per_atom": -1.277, "energy_above_hull_meV_per_atom": 0, "cohesive_energy_eV_per_atom": 4.13, "band_gap_eV": 1.2, "gap_is_direct": true, "least_direct_gap_eV": 1.2, "density_g_per_cm3": 2.5, "volume_Å3_per_atom": 22.8, "magnetic_order": "none", "dimensions_of_bonding": 3, "is_polar": false, "nearest_neighbours_Å": {"Al–P": 2.4, "Ca–P": 2.83}, "neighbours": {"Ca1": "6 P at 2.88 to 3.24 Å [CaP₆ octahedron, uneven bonds, angles 82 to 98°]", "Ca2": "5 P (2 at 2.83, 1 at 2.89 and 2 at 2.95 Å) and 2 Al at 3.10 Å [1 more P at 3.71 Å]", "Ca3": "6 P at 2.86 to 3.45 Å [CaP₆ octahedron, uneven bonds, angles 82 to 97°]", "Al": "4 P (1 at 2.40, 1 at 2.41 and 2 at 2.45 Å) and 2 Ca at 3.10 Å [AlP₄ tetrahedron, angles 102 to 112°]", "P1": "2 Al at 2.45 Å (112° apart) and 5 Ca at 2.89 to 3.24 Å", "P2": "1 Al at 2.40 Å and 6 Ca (5 at 2.83 to 2.92 and 1 at 3.45 Å)", "P3": "1 Al at 2.41 Å and 6 Ca (2 at 2.86, 2 at 2.95 and 2 at 3.05 Å)"}, "shortest_distances_of_other_pairs_Å": {"Ca–Ca": 3.43}, "lowest_mixture_of_other_formulas": [{"formula": "Ca11AlP9", "space_group": "Iba2", "share_of_atoms": 0.5, "formation_energy_eV_per_atom": -1.327, "structure_is_by_analogy": true}, {"formula": "Ca3Al2P4", "space_group": "C2/c", "share_of_atoms": 0.482, "formation_energy_eV_per_atom": -1.194, "structure_is_from": "the Materials Project"}, {"formula": "CaAl2", "space_group": "Fd-3m", "share_of_atoms": 0.018, "formation_energy_eV_per_atom": -0.363, "structure_is_from": "the Materials Project"}], "energy_above_that_mixture_meV_per_atom": -31}, "structure": {"cell": {"a": 11.985, "b": 4.072, "c": 13.081}, "sites": [["Ca", "4c", 0.0716, 0.25, 0.1043], ["Ca", "4c", 0.2732, 0.25, 0.2902], ["Ca", "4c", 0.3548, 0.25, 0.001], ["Al", "4c", 0.0568, 0.25, 0.7027], ["P", "4c", 0.0414, 0.25, 0.3506], ["P", "4c", 0.0976, 0.25, 0.8822], ["P", "4c", 0.24, 0.25, 0.6271]], "relaxed_in": "r²SCAN", "before_relaxation": {"source": "a calculated one from the Alexandria database", "space_group": "Pnma", "cell": {"a": 12.03, "b": 4.079, "c": 13.107}, "sites": [["Ca", "4c", 0.0713, 0.25, 0.1047], ["Ca", "4c", 0.2736, 0.25, 0.2906], ["Ca", "4c", 0.3556, 0.25, 0.0018], ["Al", "4c", 0.0566, 0.25, 0.7028], ["P", "4c", 0.0421, 0.25, 0.3506], ["P", "4c", 0.0976, 0.25, 0.8827], ["P", "4c", 0.2403, 0.25, 0.6269]]}}, "notes_on_the_results": {"notes": ["Through its 6 P, Ca1 shares faces with 2 Ca, edges with 5 Ca and 2 Al, and corners with 13 Ca (Ca–P–Ca 119 to 157°) and 3 Al. Through its 5 P, Ca2 shares a face with 1 Ca, edges with 6 Ca and 2 Al, and corners with 9 Ca (Ca–P–Ca 119 to 157°) and 2 Al. Through its 6 P, Ca3 shares a face with 1 Ca, edges with 7 Ca and 3 Al, and corners with 10 Ca (Ca–P–Ca 126 to 155°) and 3 Al. Through its 4 P, Al shares edges with 7 Ca, and corners with 8 Ca and 2 Al (Al–P–Al 112°).", "Learned potentials relaxed some other structures of this formula and put them higher, and DFT didn't calculate them, so one may still be lower. The nearest is in space group Cmce, and is estimated to lie about 25 meV per atom higher.", "The relaxed crystal is itself among the listed phases, one built by analogy with a form of Ca₃InP₃.", "No moments survive from a start with parallel spins.", "The band gap is direct, at Γ."]}, "run_times": {"relaxation_and_ground_state": ["The learned potential PET-MAD, first guess at the structure, which DFT may not use (28 atoms): 13 s on 4 vCPUs (Intel Xeon).", "r²SCAN single point (28 atoms, 20 k-points, spin-polarised): 36 s on 4 vCPUs (AMD EPYC).", "r²SCAN single point (28 atoms, 84 k-points): 13 s on 16 vCPUs (AMD EPYC).", "r²SCAN relaxation (28 atoms, 20 k-points, 5 steps): 13 s on 16 vCPUs (AMD EPYC).", "r²SCAN single point with band energies (28 atoms, 20 k-points, bands at 54 k-points): 24 s on 16 vCPUs (AMD EPYC).", "r²SCAN single point with band energies (28 atoms, 20 k-points, bands at 4 k-points): 19 s on 4 vCPUs (AMD EPYC).", "Together these used 18 vCPU-minutes."]}}